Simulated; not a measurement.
{"formula": "Sc4Nb2In3C3", "space_group": "C2/c", "property": "relaxed structure and formation energy", "method": {"name": "r²SCAN", "program": "dft", "known_error": "On alloys and other crystals with few anions or none in our tests, it missed measured formation enthalpies by 0.05 eV per atom and volumes by 1.5% on average. Its competing phases and elements may have used any of our builds. Put on one zero, their energies agreed within 0.13 meV per atom in nine of ten, but about one magnetic run in fifty ended in another state."}, "notes": ["A learned potential took the relaxation's first steps, and DFT finished it. No distortion of lower symmetry was looked for, except any that an order of spins or orbitals brings, so the crystal may be unstable against one.", "The hull is built from a list of measured and predicted phases of these elements, in the same method. Most of those were relaxed by a learned potential and then loosely by DFT, which in a few left the potential's cell as it was.", "In our tests the cohesive energies of 22 transition metals missed by 0.4 eV per atom on average, and a compound carries its elements' errors in proportion.", "The states at the Fermi level are averaged over about 0.1 eV.", "A label such as Sc1 counts that element's sites, in the structure's order.", "Our list of phases has no other structure of this formula, so none was compared."], "values": {"formation_energy_eV_per_atom": -0.683, "energy_above_hull_meV_per_atom": 10, "cohesive_energy_eV_per_atom": 5.6, "band_gap_eV": 0.0, "states_at_fermi_level_per_eV_per_atom": 0.49, "unenhanced_sommerfeld_coefficient_mJ_per_K2_per_mol_of_atoms": 1.16, "density_g_per_cm3": 5.94, "volume_Å3_per_atom": 17.39, "magnetic_order": "none", "dimensions_of_bonding": 3, "is_polar": false, "nearest_neighbours_Å": {"Nb–C": 2.14, "Sc–C": 2.3, "In–In": 3.06}, "neighbours": {"Sc1 and Sc2": "3 C at 2.30 to 2.31 Å, 4 Nb at 3.04 to 3.39 Å, 5 Sc at 3.10 to 3.40 Å and 3 In at 3.12 to 3.17 Å", "Nb": "3 C (2 at 2.14 and 1 at 2.15 Å), 1 Nb at 2.96 Å, 8 Sc at 3.04 to 3.39 Å and 3 In (2 at 3.14 and 1 at 3.17 Å)", "In1 and In2": "6 In at 3.06 to 3.42 Å, 4 Sc at 3.12 to 3.17 Å and 2 Nb at 3.14 to 3.17 Å [anticuboctahedron]", "C1": "2 Nb at 2.15 Å and 4 Sc (2 at 2.30 and 2 at 2.31 Å) [CNb₂Sc₄ octahedron, angles 85 to 95°]", "C2": "2 Nb at 2.14 Å and 4 Sc at 2.30 Å [CNb₂Sc₄ octahedron, angles 85 to 99°]"}, "lowest_mixture_of_other_formulas": [{"formula": "Sc3InC", "space_group": "Pm-3m", "share_of_atoms": 0.337, "formation_energy_eV_per_atom": -0.812, "structure_is_from": "the Materials Project"}, {"formula": "Sc2Nb4C5", "space_group": "P-1", "share_of_atoms": 0.317, "formation_energy_eV_per_atom": -0.774, "structure_is_from": "our own calculations"}, {"formula": "ScIn3", "space_group": "Pm-3m", "share_of_atoms": 0.192, "formation_energy_eV_per_atom": -0.396, "structure_is_from": "the Materials Project"}, {"formula": "Sc2Nb4In3C3", "space_group": "C2/c", "share_of_atoms": 0.154, "formation_energy_eV_per_atom": -0.633, "structure_is_from": "OQMD"}], "energy_above_that_mixture_meV_per_atom": 10}, "structure": {"cell": {"a": 9.882, "b": 5.711, "c": 15.179, "beta": 102.97}, "sites": [["Sc", "8f", 0.1123, 0.0735, 0.0846], ["Sc", "8f", 0.216, 0.0894, 0.4154], ["Nb", "8f", 0.0625, 0.4124, 0.9263], ["In", "4e", 0, 0.8926, 0.25], ["In", "8f", 0.1542, 0.4288, 0.2479], ["C", "4c", 0.25, 0.25, 0], ["C", "8f", 0.0782, 0.265, 0.5]], "relaxed_in": "r²SCAN", "before_relaxation": {"source": "a calculated one from the Open Quantum Materials Database", "space_group": "C2/c", "cell": {"a": 9.896, "b": 5.733, "c": 15.252, "beta": 102.91}, "sites": [["Sc", "8f", 0.1121, 0.0738, 0.0841], ["Sc", "8f", 0.2165, 0.0886, 0.4159], ["Nb", "8f", 0.0622, 0.4129, 0.9263], ["In", "4e", 0, 0.8916, 0.25], ["In", "8f", 0.155, 0.4254, 0.2478], ["C", "4c", 0.25, 0.25, 0], ["C", "8f", 0.0789, 0.2633, 0.5]]}}, "notes_on_the_results": {"notes": ["Through its 3 C, each Sc shares edges with 2 Sc and 1 Nb, and corners with 5 Sc (Sc–C–Sc 90 to 180°) and 4 Nb. Through its 3 C, Nb shares edges with 2 Sc and 1 Nb, and corners with 8 Sc and 1 Nb (Nb–C–Nb 180°). That count leaves out In.", "The formation energy is relative to hcp Sc (ferromagnetic in r²SCAN, unlike the real metal; the moments lower that metal by about 40 meV per Sc atom), bcc Nb, tetragonal In and graphite.", "No lower state came from starting with parallel or opposed spins."]}, "run_times": {"relaxation_and_ground_state": ["The learned potential PET-MAD, first guess at the structure, which DFT may not use (24 atoms): 18 s on 4 vCPUs (AMD EPYC).", "r²SCAN single point (24 atoms, 24 k-points, spin-polarised): 33 s on 4 vCPUs (AMD EPYC).", "r²SCAN single point, 12 runs: from 10 s (24 atoms, 72 k-points, light settings) to 46 s (48 atoms, 36 k-points, spin-polarised, light settings) on 16 vCPUs (AMD EPYC), summing to 4.7 min.", "r²SCAN relaxation (24 atoms, 96 k-points, 5 steps): 22 s on 16 vCPUs (AMD EPYC).", "r²SCAN single point with band energies (24 atoms, 120 k-points, bands at 164 k-points): 42 s on 16 vCPUs (AMD EPYC).", "Together these used 95 vCPU-minutes."]}}